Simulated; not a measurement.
{"formula": "C11H9N5S", "space_group": "P-1", "property": "effective masses", "method": {"name": "r²SCAN+rVV10 without spin–orbit coupling or phonons, as the bare bands' conductivity masses, averaged over each edge's carriers at 300 K", "program": "The DFT code and BoltzTraP2 26.3.1"}, "notes": ["A carrier's mass is the harmonic mean over directions.", "The distance to the next band is the least at one k-point, among the states within 0.1 eV of the edge.", "A density-of-states mass gives the effective density of states at 300 K, and can lie under the conductivity mass where a band isn't parabolic.", "Values are capped at 50 mₑ. A heavier mass is only rough, and the interpolation's noise can make it far too light.", "Coordinates of k are in the reciprocal axes of the conventional cell."], "caution": "The crystal's structure or ground state is in some doubt; see the notes after the results.", "structure": {"cell": {"a": 6.665, "b": 7.62, "c": 11.279, "alpha": 91.15, "beta": 94.48, "gamma": 104.72}, "sites": [["C", "2i", 0.1027, 0.3201, 0.1751], ["C", "2i", 0.1666, 0.5197, 0.1857], ["C", "2i", 0.2214, 0.2986, 0.5863], ["C", "2i", 0.2246, 0.1937, 0.6841], ["C", "2i", 0.2629, 0.8019, 0.2716], ["C", "2i", 0.2748, 0.4885, 0.5998], ["C", "2i", 0.275, 0.6022, 0.4973], ["C", "2i", 0.2777, 0.2778, 0.7982], ["C", "2i", 0.28, 0.1681, 0.8981], ["C", "2i", 0.3299, 0.4676, 0.8132], ["C", "2i", 0.3306, 0.5714, 0.7138], ["H", "2i", 0.0234, 0.7319, 0.7686], ["H", "2i", 0.0498, 0.2787, 0.0829], ["H", "2i", 0.1787, 0.2345, 0.4982], ["H", "2i", 0.1854, 0.0471, 0.6733], ["H", "2i", 0.2298, 0.2607, 0.2052], ["H", "2i", 0.2664, 0.9107, 0.1001], ["H", "2i", 0.3281, 0.7491, 0.5109], ["H", "2i", 0.3669, 0.5315, 0.9017], ["H", "2i", 0.3765, 0.7185, 0.7237], ["N", "2i", 0.1854, 0.6299, 0.0984], ["N", "2i", 0.2132, 0.5217, 0.3948], ["N", "2i", 0.2148, 0.6165, 0.2941], ["N", "2i", 0.2433, 0.7997, 0.152], ["N", "2i", 0.2822, 0.0768, 0.9786], ["S", "2i", 0.3252, 0.9834, 0.3647]], "relaxed_in": "r²SCAN+rVV10", "starting_structure": "a measured one from the Crystallography Open Database"}, "values": {"electron_mass_mₑ": 6.7, "electron_masses_by_direction_mₑ": {"at 2° from [1−11]": 2.4, "at 10° from [110]": 48, "at 4° from [1−1−1]": "over 50"}, "electron_density_of_states_mass_mₑ": 11, "effective_density_of_conduction_states_at_300_K_per_cm3": 9.5e+20, "conduction_bottom_at": "zone-boundary point k = (0, 0.5, 0)", "distance_to_the_next_conduction_band_eV": 0.19, "hole_mass_mₑ": 12, "hole_masses_by_direction_mₑ": {"at 6° from b": 4.4, "at 12° from the normal to the bc plane": 50, "at 11° from c": "over 50"}, "hole_density_of_states_mass_mₑ": 10, "effective_density_of_valence_states_at_300_K_per_cm3": 8e+20, "valence_top_at": "zone-boundary point k = (−0.5, 0.5, 0.5)", "distance_to_the_next_valence_band_eV": 0.18}, "ground_state": {"method": "r²SCAN+rVV10", "program": "dft", "energy_above_hull_meV_per_atom": 277, "magnetic_order": "none"}, "notes_on_the_results": {"notes": ["The conduction band comes within 0.02 eV of its bottom at the zone-boundary point k = (−0.5, 0.5, 0.5) too.", "Electrons, whose edge lies at the zone-boundary point k = (0, 0.5, 0): 2.44 mₑ at 2° from [1−11], 47.9 at 10° from [110] and 68 at 4° from [1−1−1], with a harmonic mean of 6.73. Their band comes within 0.02 eV of that edge at the zone-boundary point k = (−0.5, 0.5, 0.5), where the gap counts as direct. Their density-of-states mass, with all bands and valleys, is 11.3 mₑ. At the edge's own wavevector, the next band lies 0.45 eV higher. Among the states within 0.1 eV of the edge, that vertical distance falls to about 0.19 eV.", "Holes, whose edge lies at the zone-boundary point k = (−0.5, 0.5, 0.5): 4.44 mₑ at 6° from b, 49.5 at 12° from the normal to the bc plane and 120 at 11° from c, with a harmonic mean of 11.8. Their density-of-states mass, with all bands and valleys, is 10.0 mₑ. At the edge's own wavevector, the next band lies 0.31 eV lower. Among the states within 0.1 eV of the edge, that vertical distance falls to about 0.18 eV.", "The remaining notes are on the crystal's structure and ground state.", "Its volume ends 6% smaller than in the measured structure from which it began. The calculation leaves out thermal and zero-point expansion.", "In our tests on crystals of molecules, so narrow a gap in r²SCAN+rVV10 was typically 25 to 40% narrower than HSE06's, which may itself be too narrow."], "on_the_method": {"known_error": "We have no test on crystals of molecules or on bands as narrow as its electrons' and holes', whose masses depend strongly on the functional, and whose real carriers often hop as small polarons."}}, "run_times": {"this_property": ["r²SCAN+rVV10 single point with band energies, 6 runs (52 atoms, 18 k-points): from 9 s (bands at 1 k-point) to 69 s (bands at 303 k-points) on 16 vCPUs, summing to 4.0 min.", "BoltzTraP2, band interpolation and Boltzmann transport (52 atoms, 6 bands, 594 irreducible k-points): 6 s on 4 vCPUs (AMD EPYC).", "Together these used 65 vCPU-minutes."]}}